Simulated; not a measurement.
{"formula": "Mg3NiAg2In3", "space_group": "P-62m", "property": "optical response and colour of a metal", "method": {"name": "r²SCAN", "program": "dft", "known_error": "In our tests on 21 metals, its reflectance near 633 nm missed the measured one by 4 percentage points in the median, but by 19 to 28 in copper, TiN and AuAl₂, and in an earlier test by 38 in VN."}, "notes": ["The spectrum is that of independent particles, without local fields or spin–orbit coupling. The free electrons' damping isn't calculated, but taken as 0.1 eV. The transitions between bands are smeared by 0.1 eV, and their lifetimes, which would smooth peaks and dips, are left out.", "A reflectance is a flat surface's at normal incidence, and the colour is that of its mirror reflection in daylight. They and ε are means over polarisations. The film is free-standing and has that mean ε, and the sunlight is AM1.5G. The sphere is far smaller than the wavelength, and a value for a range is a mean over photon energy.", "r²SCAN puts the filled d bands of Ag too high, so any transitions from them begin too low, in a true metal by some tenths of an eV.", "The lowest plasmon is taken as the first energy at which ε₁ rises through zero with an ε₂ under 2, or under 5 if that zero is sharp. The strongest peak of energy loss can lie far higher. Over 8 eV ε₁ often grazes zero, so the plasmon can be many eV wide, and another zero could have counted. Its energy hasn't been tested against measurement."], "values": {"unscreened_plasma_energy_of_free_electrons_eV": 5.58, "least_unscreened_plasma_energy_over_polarisations_eV": 5.43, "polarisation_of_plasmon_and_onset": "none, as they are those of the mean ε", "lowest_plasmon_eV": 10.96, "interband_onset_eV": null, "reflectance_percent": {"450 nm": 74, "550 nm": 70, "633 nm": 66, "650 nm": 65}, "permittivity_at_633_nm": {"ε1": -7.2, "ε2": 33}, "interband_ε2": {"0.5 eV": 102, "0.75 eV": 62, "1 eV": 38, "1.25 eV": 34, "1.5 eV": 22, "2 eV": 32, "3 eV": 10, "5 eV": 3.1}, "plasmonic_quality_−ε1/ε2_at_633_nm": 0.22, "colour_CIELAB": {"L*": 87, "a*": -2, "b*": -3, "C*": 4}, "sunlight_absorbed_by_an_opaque_piece_percent": 28, "daylight_through_a_10_nm_film_percent": 13, "width_of_hyperbolic_range_eV": 0.0, "absorption_of_a_small_sphere_in_water_um2_per_um3": {"400 to 700 nm": 9.7, "700 to 1350 nm": 4.3}, "mean_interband_ε2_from_800_to_2500_nm": 48}, "structure": {"cell": {"a": 7.776, "c": 3.273}, "sites": [["Mg", "3f", 0.3801, 0, 0], ["Ni", "1a", 0, 0, 0], ["Ag", "2d", "1/3", "2/3", 0.5], ["In", "3g", 0.7324, 0, 0.5]], "relaxed_in": "r²SCAN", "starting_structure": "a calculated one from the Alexandria database"}, "ground_state": {"method": "r²SCAN", "program": "dft", "energy_above_hull_meV_per_atom": 3, "magnetic_order": "none"}, "notes_on_the_results": {"notes": ["The free electrons' plasma energy is 5.58 eV (5.7 across c and 5.4 along c). With the transitions between bands, the lowest plasmon lies at 10.96 eV, where the mean ε₁ rises through zero and ε₂, with the free electrons' part, is 0.76.", "Up to 8 eV, the mean ε₂ of the transitions between bands has a local peak of 32 at 2.0 eV. It is already over 1 at 0.3 eV, the lowest energy that is looked at, so no onset is given. A clear window, in which it stays under 1 just above the plasmon, is looked for only where the plasmon lies under 5 eV.", "At 633 nm, depending on the polarisation, it reflects 64% across c and 70% along c, a contrast of 5 points by the unrounded values.", "Between 0.5 and 5 eV, a small sphere of it in water absorbs with its most prominent peak at 1.52 eV, where its cross-section for each volume is 7.6 μm² per μm³ and ε is −4.7 + 17i for the polarisation that absorbs most. By 5 eV that cross-section has risen further, to 148. The sphere's plasmon needs ε₁ near −3.5 and a small ε₂.", "From 1.60 eV to 1.90 eV, ε₁ is negative for one polarisation and positive for another. But to count as hyperbolic it has to be larger in size than ε₂ in both, and no such range is 0.05 eV wide. Within that stretch it comes nearest at 1.76 eV, where ε is 3.2 + 28i across c and −20 + 27i along c."]}, "run_times": {"this_property": ["r²SCAN single point with independent-particle optics (9 atoms, 468 k-points, 119 bands, k·p interpolation between the k-points): 1.7 min on 4 vCPUs (AMD EPYC)."]}}